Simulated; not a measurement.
{"formula": "WFe5Pt6", "space_group": "Cmmm", "property": "magnetocrystalline anisotropy and orbital moments", "method": {"name": "r²SCAN with spin–orbit coupling, in the projected form, by second variation, summed by tetrahedra", "program": "dft", "known_error": "On 20 ferromagnetic metals in our tests, given their measured structures and orders, it had the measured easy direction for 16 and the anisotropy constant within a factor of two for 10, but another order can reverse its sign. r²SCAN has no unique form for spins that can tilt. On 60 random magnets with small cells, in the DFT code but with smearing, older PAW data and coarser k-meshes, the spin–orbit part in its multicollinear form, which we trust less, differed from the projected form's by a median of 21%, and had the other sign for 6. In the projected form, second variation came within 10% of self-consistent runs for 56 of the 58 of those that had both."}, "notes": ["The anisotropy is for 0 K, and includes the dipolar energy. We haven't tested the orbital moments against measurements.", "An element's sites are numbered as they come in the structure.", "The remaining notes are on the crystal's structure and ground state.", "r²SCAN puts the magnetic metals Cr, Fe and Co too low in energy beside many of their compounds, so one that has been made can seem unstable, most of all where that element is among its competing phases.", "r²SCAN can give a metal moments that are too large, or that the real one lacks, and can choose the wrong order."], "caution": "Some of these results are doubtful; see the notes after them.", "structure": {"cell": {"a": 3.847, "b": 11.558, "c": 7.62}, "sites": [["W", "2a", 0, 0, 0], ["Fe", "2d", 0, 0, 0.5], ["Fe", "4i", 0, 0.3336, 0], ["Fe", "4j", 0, 0.3347, 0.5], ["Pt", "4l", 0, 0.5, 0.2481], ["Pt", "8n", 0, 0.167, 0.2504]], "relaxed_in": "r²SCAN", "starting_structure": "a calculated one from the Alexandria database"}, "values": {"anisotropy_constant_MJ_per_m3": 0.13, "anisotropy_energy_meV_per_magnetic_atom": 0.028, "easy_axis": "a", "hard_axis": "b", "direction_is_clear_of_the_k_point_error": false, "spin_magnetisation_T": 1.1, "orbital_moments_μB": {"spins along a": {"W": -0.045, "Fe1": 0.07, "Fe2": 0.074, "Fe3": 0.07, "Pt1": 0.042, "Pt2": 0.046}, "spins along c": {"W": 0.004, "Fe1": 0.065, "Fe2": 0.084, "Fe3": 0.069, "Pt1": 0.036, "Pt2": 0.048}}}, "ground_state": {"method": "r²SCAN", "program": "dft", "energy_above_hull_meV_per_atom": 27, "magnetic_order": "ferrimagnetic"}, "notes_on_the_results": {"notes": ["Spin–orbit coupling is added to the collinear state by second variation. In r²SCAN the spin moments within atomic spheres are W −0.64, Fe1 3.27, Fe2 3.09, Fe3 3.26, Pt1 0.22, Pt2 0.27 μB. The magnetic atoms are taken to be those of Fe1, Fe2 and Fe3.", "The easiest direction comes out as a. Spins along c cost 0.0285 meV per magnetic atom more, and along b, the hardest, 0.3273. The barrier between the first two is K = 0.135 MJ/m³, to within about 0.114 from the k-points and how they are summed. K is too near its error, so which direction is easier isn't settled.", "In meV per magnetic atom, the energy along c less that along a is made of +0.0038 from spin–orbit coupling in second variation with smearing, −0.0152 from removing the smearing and +0.0399 from the dipolar fields between the atoms (without a sample's shape). Half the change in each element's spin–orbit energy is W +0.1556, Fe +0.1279, Pt −0.3419. That splits what two elements cause together equally between them, and would add up to the first part if second order were exact. The shares leave out what removing the smearing adds, so they are at best a rough guide to which element causes the anisotropy.", "Orbital moments are means over a site's atoms, projected on orthogonalised (Löwdin) atomic orbitals, in second variation, and positive where parallel to the atom's spin.", "The anisotropy field 2|K|/M would be 0.307 T and the hardness 0.37, but no field, magnetic hardness or energy product is given as a value, since K's sign isn't settled.", "The elements' parts nearly cancel, so second variation may be far off a self-consistent result.", "The dipolar part is summed over the spin density of the run without spin–orbit coupling. It leaves out each atom's field on itself, taking an atom to be all the points that lie nearest to it. With touching spheres as the atoms, it would be +0.0383 meV per magnetic atom, in place of +0.0399.", "In its projected form, r²SCAN sees the spin density only along the direction that is being tested, so a tilt of the spins away from that direction has no exchange field.", "The finest k-mesh has 8,100 points. The directions' energies are summed on it by tetrahedra, which have no smearing but converge more slowly with the k-mesh. The density, the spin and orbital moments and the elements' shares have a Gaussian smearing of 0.1 eV. The PAW data and the cutoff, of 627 eV, are the defaults of the DFT code."]}, "run_times": {"this_property": ["r²SCAN single point (12 atoms, 300 k-points, spin-polarised): 68 s on 8 vCPUs (Intel Xeon).", "NumPy and SciPy, dipolar sum over the spin density: 10 s on 8 vCPUs (Intel Xeon).", "r²SCAN single point with force-theorem magnetic anisotropy, continued from the converged state, 2 runs (12 atoms, 300 k-points, spin-polarised): 12 min (2,400-point k-mesh for the non-self-consistent bands) and 28 min (8,100-point k-mesh for the non-self-consistent bands) on 8 vCPUs (Intel Xeon).", "Together these used 5.4 vCPU-hours."]}}